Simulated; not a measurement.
{"material": "amorphous SiO₂/largely crystalline HfO₂ with an oxide layer of 75% Dy and 25% Na", "family": "dipole layers between amorphous silica and largely crystalline hafnia", "design": {"dopant": "Na", "codopant": "Dy", "share": 75}, "added_cations_1e14_per_cm2": {"Dy": 5.44, "Na": 1.81}, "method": "Learned potentials made this structure. NEP89 quenched the two films, and PET-MAD relaxed them, and then, with every mass set to 25 u, melted the middle of the stack at 5000 K, held it at 3200 K for 4.5 ps, cooled it to 1400 K in 9 ps and then to 100 K, and relaxed it. r²SCAN in our DFT code at 500 eV (PAW, Γ point, dipole correction) then relaxed it for up to 12 steps, towards 0.12 eV/Å. Atoms tagged 0 stayed where the potentials put them, and those tagged 2 moved as one body. The undoped stacks' and crystalline oxides' values were calculated beforehand in our DFT code, with the same PAW files. A threshold shift is the vacuum step of a blank, which is the same stack with a layer of HfO₂, less this stack's. The learned potential is poor for open 4f shells, so it melted Y in place of Dy, and only the DFT relaxation tells the two apart. There Dy is trivalent, with its 4f electrons held in the core, so their levels are left out of the gap.", "check_against_measurements": "This method missed its check: for six elements, differences between mean shifts were 0.32 V off, where 0.25 was allowed and predicting no change gives 0.44. That supports a large change's direction, and not its size. The other quantities are unchecked. Measured with Dy alone, in other stacks: about −0.25 V from a 1 nm cap, of which an unknown share reached the interface (Van Elshocht et al., Journal of Vacuum Science and Technology B 27, 209, 2009). No measured shift was compared for Na.", "limits": "There is no silicon channel, gate metal or fixed charge, and the layer was put at the interface by hand. The potentials have no explicit long-range electrostatics. PET-MAD's energies favour large dipoles more than r²SCAN's do, so it probably exaggerates differences between layers. The slab's free faces can set its gap. The melt's height is fixed by an assumed volume for each oxide, which the added thickness mostly repeats.", "note": "This is one small glass. Its step scatters from glass to glass by 0.6 to 1.2 V, depending on the layer, so only the mean of many is a prediction. A state's shares are as our DFT code divides it among the atoms, and another division would give other shares.", "caution": "Some of these results are doubtful; see the notes after them.", "zero_of_the_shifts": "The blank only adds HfO₂ to HfO₂, which should shift nothing, yet its vacuum step lies 0.26 ± 0.05 V from that of the stack with no layer, for an unknown cause. So the zero of these shifts is unsure by about that much, and those from the blank were mostly more negative than the measured ones.", "threshold_shift_of_all_cells_V": {"mean": -0.84, "standard_error": 0.089, "cells": 127, "mean_from_the_stack_with_no_layer": -0.579}, "r2SCAN": {"vacuum_step_hafnia_less_silica_eV": -0.619, "slab_gap_eV": 3.941, "highest_filled_state_shares": {"Si": 0.01, "O": 0.94, "Hf": 0.03, "Na": 0.0, "Dy": 0.01}, "lowest_empty_state_shares": {"Si": 0.0, "O": 0.39, "Hf": 0.6, "Na": 0.0, "Dy": 0.0}, "threshold_shift_V": -0.786, "largest_force_left_eV_per_angstrom": 0.383, "dopants": {"Dy": {"effective_coordination_number": 5.16, "oxygen_bond_angstrom": 2.257, "share_of_its_oxygens_on_Si": 0.47, "share_of_its_oxygens_on_Hf": 0.67}, "Na": {"effective_coordination_number": 4.4, "oxygen_bond_angstrom": 2.407, "share_of_its_oxygens_on_Si": 0.89, "share_of_its_oxygens_on_Hf": 0.22}}, "Si_O_Si_bridges": 42, "oxygens_on_one_Si": 13, "O_O_bonds": 0}, "structure_from_the_learned_potentials": {"cell_angstrom": [10.5, 10.5, 29.0], "elements": "Si O Si O O Si Si O Si O O O O Si O Si O O O O Si O Si O O Si Si Si O O O O Si O O Si O O O Si O O O Si O Si O O O O O O O Si Si O O O O O O O Si Si Si O Si O O Si O O O Hf O O O Hf Hf O Hf O O O O O O O O O O Hf O O O Hf O O O Hf O O O O O Hf O O O Hf O Hf O Hf Hf O Hf O O O O O Hf Hf O Hf Hf O O O Hf O Hf Hf O O Hf O O O Hf O Hf Hf Na Dy O O O Dy Dy Dy O Dy O O O O O O Dy Na", "tags": "000011000110111111111010000111101010110101001101010011001110000000001100122111212212122122211111112122112221221221221211122211112212211221222111111111111111111111", "positions_angstrom": [[4.75, 7.036, 8.715], [2.42, 5.132, 5.969], [0.911, 1.338, 6.234], [9.968, 1.146, 5.465], [8.195, 0.815, 12.086], [9.057, 5.75, 9.266], [4.015, 5.354, 6.347], [6.361, 6.863, 8.925], [9.177, 10.267, 5.898], [1.308, 8.8, 10.146], [5.573, 0.65, 11.914], [8.077, 5.046, 8.068], [2.4, 3.774, 13.225], [4.154, 0.712, 11.082], [8.153, 5.653, 10.664], [10.337, 10.434, 16.319], [2.274, 4.294, 10.632], [0.32, 9.54, 15.025], [4.51, 0.889, 9.501], [4.246, 7.269, 10.227], [1.477, 4.838, 9.352], [4.184, 5.686, 7.956], [2.007, 9.036, 11.656], [8.884, 2.545, 8.18], [4.571, 6.675, 5.558], [6.017, 2.934, 6.322], [1.333, 4.062, 6.562], [6.988, 0.163, 11.219], [3.388, 9.813, 11.289], [3.419, 5.364, 15.545], [5.927, 6.166, 13.311], [9.097, 10.41, 7.538], [8.58, 4.46, 11.791], [2.568, 8.235, 5.578], [3.295, 1.987, 11.583], [8.727, 3.839, 7.206], [0.178, 1.827, 12.276], [7.061, 0.95, 9.769], [7.56, 3.459, 6.117], [1.527, 8.68, 14.176], [10.188, 4.301, 6.569], [7.189, 4.031, 12.521], [1.618, 2.688, 5.728], [0.97, 7.788, 8.93], [1.803, 6.416, 9.07], [9.437, 1.654, 11.354], [4.386, 8.223, 7.654], [8.881, 3.118, 10.948], [6.209, 0.022, 7.574], [9.762, 0.796, 9.978], [0.701, 8.116, 7.396], [10.209, 9.089, 5.377], [10.357, 4.782, 9.509], [3.15, 3.607, 11.81], [6.171, 10.5, 5.943], [0.667, 1.459, 7.834], [1.259, 7.182, 15.012], [5.434, 3.763, 14.35], [4.633, 4.309, 11.834], [5.818, 1.536, 5.482], [7.659, 10.104, 5.368], [1.819, 3.884, 8.084], [4.148, 8.184, 6.032], [5.887, 1.155, 8.683], [1.2, 8.951, 6.092], [4.926, 4.071, 5.929], [9.696, 1.158, 8.424], [5.078, 9.391, 5.442], [9.759, 7.242, 9.148], [5.744, 4.584, 13.009], [1.77, 10.483, 6.104], [5.759, 2.565, 7.892], [0.275, 3.377, 14.933], [4.286, 2.468, 23.208], [0.286, 9.471, 21.62], [7.241, 4.056, 19.952], [4.567, 9.842, 18.405], [2.864, 9.245, 19.388], [6.952, 7.717, 22.105], [10.204, 9.778, 17.763], [4.289, 5.966, 23.207], [3.143, 0.718, 23.63], [7.322, 9.398, 17.993], [5.585, 7.716, 23.577], [2.385, 8.875, 17.507], [0.288, 5.97, 21.619], [5.537, 9.47, 21.621], [0.437, 4.774, 17.286], [0.333, 4.217, 23.574], [8.062, 2.467, 21.816], [8.065, 5.968, 21.814], [10.319, 2.932, 16.832], [4.291, 7.855, 19.889], [7.205, 7.691, 19.951], [2.652, 6.146, 18.103], [3.75, 5.902, 19.767], [4.078, 3.823, 19.746], [2.254, 0.657, 19.946], [8.393, 4.218, 23.627], [7.952, 5.946, 19.127], [5.534, 2.469, 21.621], [3.144, 7.718, 23.629], [8.433, 0.801, 19.841], [1.722, 7.598, 20.014], [0.283, 2.466, 21.617], [9.538, 2.466, 23.204], [3.142, 4.218, 23.632], [0.944, 1.18, 16.282], [5.584, 4.217, 23.577], [9.541, 9.467, 23.208], [5.538, 5.879, 18.792], [9.537, 5.966, 23.205], [0.336, 0.719, 23.576], [5.75, 8.195, 18.46], [1.701, 4.218, 22.104], [2.814, 9.469, 21.817], [2.419, 2.557, 19.271], [5.537, 5.967, 21.62], [6.068, 1.636, 18.69], [5.904, 0.684, 16.025], [1.782, 4.426, 20.02], [8.395, 0.72, 23.632], [4.288, 9.468, 23.206], [6.951, 0.718, 22.106], [0.44, 2.403, 18.765], [7.306, 0.785, 17.376], [2.852, 7.237, 16.359], [3.291, 2.452, 17.498], [2.812, 2.469, 21.819], [2.815, 5.967, 21.817], [5.724, 3.496, 18.749], [5.584, 0.719, 23.579], [1.701, 0.717, 22.102], [0.625, 5.843, 18.999], [9.609, 7.132, 18.962], [8.063, 9.468, 21.824], [1.703, 7.718, 22.103], [3.384, 1.691, 14.874], [8.394, 7.715, 23.631], [0.335, 7.719, 23.576], [6.95, 4.218, 22.103], [7.574, 6.14, 17.216], [3.911, 3.416, 15.721], [9.125, 2.654, 19.751], [6.742, 1.578, 14.065], [1.357, 1.615, 13.987], [9.555, 4.68, 19.598], [4.899, 7.624, 16.631], [7.036, 9.083, 11.021], [6.172, 7.107, 11.129], [0.898, 5.212, 13.986], [5.967, 5.863, 15.861], [8.95, 0.788, 16.014], [3.814, 0.062, 16.356], [5.544, 3.912, 16.814], [2.981, 8.969, 14.929], [1.425, 9.964, 12.905], [9.696, 5.082, 12.725], [8.495, 2.726, 17.775], [1.865, 7.729, 12.654], [9.095, 9.228, 19.491], [7.776, 8.735, 8.716]]}, "structure_after_r2SCAN": {"cell_angstrom": [10.5, 10.5, 29.0], "elements": "Si O Si O O Si Si O Si O O O O Si O Si O O O O Si O Si O O Si Si Si O O O O Si O O Si O O O Si O O O Si O Si O O O O O O O Si Si O O O O O O O Si Si Si O Si O O Si O O O Hf O O O Hf Hf O Hf O O O O O O O O O O Hf O O O Hf O O O Hf O O O O O Hf O O O Hf O Hf O Hf Hf O Hf O O O O O Hf Hf O Hf Hf O O O Hf O Hf Hf O O Hf O O O Hf O Hf Hf Na Dy O O O Dy Dy Dy O Dy O O O O O O Dy Na", "tags": "000011000110111111111010000111101010110101001101010011001110000000001100122111212212122122211111112122112221221221221211122211112212211221222111111111111111111111", "positions_angstrom": [[4.75, 7.036, 8.715], [2.42, 5.132, 5.969], [0.911, 1.338, 6.234], [9.968, 1.146, 5.465], [8.236, 0.845, 12.082], [9.042, 5.78, 9.243], [4.015, 5.354, 6.347], [6.361, 6.863, 8.925], [9.177, 10.267, 5.898], [1.374, 8.891, 10.008], [5.591, 0.689, 11.892], [8.077, 5.046, 8.068], [2.25, 3.618, 13.347], [4.154, 0.728, 11.08], [8.196, 5.691, 10.661], [10.461, 9.98, 16.186], [1.999, 4.187, 10.704], [0.259, 9.091, 14.85], [4.51, 0.901, 9.5], [4.26, 7.303, 10.22], [1.416, 4.817, 9.358], [4.184, 5.686, 7.956], [2.059, 8.963, 11.511], [8.884, 2.545, 8.18], [4.571, 6.675, 5.558], [6.017, 2.934, 6.322], [1.333, 4.062, 6.562], [7.016, 0.204, 11.21], [3.426, 9.818, 11.318], [3.612, 5.159, 15.305], [5.903, 5.994, 13.172], [9.097, 10.41, 7.538], [8.426, 4.399, 11.727], [2.568, 8.235, 5.578], [3.236, 1.95, 11.597], [8.727, 3.839, 7.206], [0.399, 1.732, 11.986], [7.068, 0.972, 9.758], [7.56, 3.459, 6.117], [1.491, 8.359, 13.912], [10.188, 4.301, 6.569], [6.9, 3.904, 11.997], [1.618, 2.688, 5.728], [0.97, 7.788, 8.93], [1.778, 6.4, 9.119], [9.5, 1.629, 11.308], [4.386, 8.223, 7.654], [8.981, 3.114, 10.936], [6.209, 0.022, 7.574], [9.695, 0.723, 9.944], [0.701, 8.116, 7.396], [10.209, 9.089, 5.377], [10.304, 4.782, 9.42], [2.916, 3.542, 11.865], [6.171, 10.5, 5.943], [0.667, 1.459, 7.834], [1.31, 6.834, 14.697], [5.401, 3.519, 14.03], [4.322, 4.352, 11.747], [5.818, 1.536, 5.482], [7.659, 10.104, 5.368], [1.819, 3.884, 8.084], [4.148, 8.184, 6.032], [5.887, 1.155, 8.683], [1.2, 8.951, 6.092], [4.926, 4.071, 5.929], [9.696, 1.158, 8.424], [5.078, 9.391, 5.442], [9.759, 7.27, 9.153], [5.587, 4.458, 12.749], [1.77, 10.483, 6.104], [5.759, 2.565, 7.892], [-0.093, 2.698, 14.595], [4.127, 2.141, 22.813], [0.126, 9.144, 21.225], [7.145, 3.743, 19.583], [4.504, 9.58, 18.142], [2.757, 8.935, 19.029], [6.793, 7.39, 21.71], [10.402, 9.339, 17.641], [4.129, 5.639, 22.812], [2.984, 0.391, 23.235], [7.301, 9.064, 17.705], [5.426, 7.389, 23.183], [2.417, 8.576, 17.135], [0.129, 5.643, 21.225], [5.377, 9.143, 21.226], [0.289, 4.412, 16.613], [0.174, 3.89, 23.18], [7.903, 2.14, 21.422], [7.905, 5.641, 21.42], [10.148, 2.352, 16.503], [4.175, 7.523, 19.512], [7.105, 7.351, 19.594], [2.509, 5.82, 17.654], [3.572, 5.605, 19.365], [3.955, 3.538, 19.415], [2.138, 0.352, 19.572], [8.233, 3.891, 23.233], [7.869, 5.615, 18.766], [5.374, 2.142, 21.226], [2.985, 7.392, 23.234], [8.375, 0.481, 19.369], [1.636, 7.232, 19.607], [0.124, 2.14, 21.222], [9.378, 2.14, 22.809], [2.982, 3.891, 23.238], [1.061, 0.732, 16.06], [5.424, 3.89, 23.182], [9.381, 9.14, 22.813], [5.39, 5.557, 18.346], [9.378, 5.64, 22.81], [0.177, 0.392, 23.182], [5.666, 7.928, 18.141], [1.542, 3.891, 21.709], [2.655, 9.142, 21.423], [2.328, 2.256, 18.923], [5.377, 5.64, 21.225], [5.951, 1.342, 18.435], [5.926, 0.336, 15.764], [1.644, 4.155, 19.587], [8.235, 0.393, 23.237], [4.129, 9.141, 22.812], [6.792, 0.391, 21.711], [0.345, 2.113, 18.429], [7.25, 0.48, 17.189], [2.929, 6.974, 15.984], [3.205, 2.224, 17.162], [2.652, 2.142, 21.424], [2.656, 5.64, 21.423], [5.594, 3.206, 18.399], [5.425, 0.392, 23.184], [1.541, 0.39, 21.708], [0.512, 5.489, 18.43], [9.53, 6.789, 18.551], [7.904, 9.141, 21.429], [1.544, 7.391, 21.708], [3.441, 1.388, 14.561], [8.235, 7.388, 23.236], [0.176, 7.392, 23.181], [6.791, 3.891, 21.708], [7.589, 5.75, 16.87], [3.856, 3.156, 15.391], [9.009, 2.356, 19.423], [6.506, 1.481, 13.918], [1.383, 1.265, 13.776], [9.482, 4.339, 19.096], [4.941, 7.433, 16.276], [7.041, 9.12, 11.023], [6.189, 7.136, 11.133], [0.464, 4.767, 14.287], [5.932, 5.543, 15.584], [9.088, 0.418, 16.03], [3.828, -0.234, 16.052], [5.524, 3.507, 16.449], [2.953, 8.733, 14.612], [1.264, 9.736, 12.735], [9.279, 4.924, 12.958], [8.344, 2.412, 17.447], [1.953, 7.59, 12.38], [9.027, 8.856, 19.204], [7.795, 8.768, 8.736]]}, "notes_on_the_results": {"known_limit": "Where our DFT code holds a lanthanide's 4f shell in the core, it uses pslibrary's PAW files with an added f projector. That projector was set by agreement with VASP, so a repeat in VASP isn't wholly independent. "}, "run_times": ["melt and quench of 2 cells with the learned potential PET-MAD, 64 runs (162 atoms): 2,286 to 7,151 s each on 4 vCPUs (AMD EPYC, Intel Xeon).", "r²SCAN relaxation in our DFT code, 127 runs (162 atoms): 120 to 1,140 s each on 16 vCPUs (AMD EPYC, Intel Xeon).", "HSE06 single point in our DFT code, 4 runs (162 atoms): 818 to 1,476 s each on 16 vCPUs (Intel Xeon)."]}